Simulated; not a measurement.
{"formula": "Y5Pt2Ge5", "space_group": "C2/m", "property": "electric field gradients and quadrupole couplings", "method": {"name": "r²SCAN", "program": "dft", "known_error": "These runs use's own PAW data, which differ from the ground state's."}, "notes": ["The gradients are for atoms at rest. Vzz is the tensor's principal value of largest size. A coupling is the size of eQVzz/h, for the isotope's tabulated quadrupole moment Q (Stone, IAEA, INDC(NDS)-0833, 2021). A site's number counts its element's sites in the structure's order.", "Spin–orbit coupling is left out, which can move the gradients at and beside Pt. In our tests it moved some heavy elements' by next to nothing, and Bi's in Bi₂Se₃ by over half.", "We haven't compared a gradient at Pt with measurement, so the known error doesn't cover it."], "caution": "Some of these results are doubtful; see the notes after them.", "structure": {"cell": {"a": 15.086, "b": 4.247, "c": 10.939, "beta": 130.98}, "sites": [["Y", "2a", 0, 0, 0], ["Y", "4i", 0.1124, 0, 0.42], ["Y", "4i", 0.1984, 0, 0.8232], ["Pt", "4i", 0.36, 0, 0.7467], ["Ge", "2d", 0, 0.5, 0.5], ["Ge", "4i", 0.2535, 0, 0.3105], ["Ge", "4i", 0.4373, 0, 0.1652]], "relaxed_in": "r²SCAN", "starting_structure": "a calculated one from the Alexandria database"}, "values": {"sites": {"Y1": {"Vzz_1e21_V_per_m2": 10.7, "asymmetry": 0.38}, "Y2": {"Vzz_1e21_V_per_m2": 2.43, "asymmetry": 0.5}, "Y3": {"Vzz_1e21_V_per_m2": 8.3, "asymmetry": 0.69}, "Pt": {"Vzz_1e21_V_per_m2": 39.3, "asymmetry": 0.08, "Vzz_axis": "at 88° to its shortest bond (to Ge)"}, "Ge1": {"Vzz_1e21_V_per_m2": -15.4, "asymmetry": 0.61, "isotope": "73Ge", "quadrupole_coupling_size_MHz": 73.2, "highest_NQR_line_MHz": 11.8}, "Ge2": {"Vzz_1e21_V_per_m2": 6.82, "asymmetry": 0.96, "isotope": "73Ge", "quadrupole_coupling_size_MHz": 32.3, "highest_NQR_line_MHz": 4.96}, "Ge3": {"Vzz_1e21_V_per_m2": 10.8, "asymmetry": 0.04, "isotope": "73Ge", "quadrupole_coupling_size_MHz": 51.1, "highest_NQR_line_MHz": 8.52}}}, "ground_state": {"method": "r²SCAN", "program": "dft", "energy_above_hull_meV_per_atom": 94, "magnetic_order": "none"}, "notes_on_the_results": {"notes": ["By Löwdin's projections in the DFT code, Pt's d orbitals hold 8.99 electrons, and dxy + dx²−y² − (dxz + dyz)/2 − dz² is −0.10, with z along the axis of Vzz. These counts move charge from anions to cations, so they compare only between sites with like neighbours, and to about 0.03 electron. A positive imbalance makes Vzz more positive, but uneven p orbitals, which aren't counted, often outweigh it.", "The gradient at Pt is what is left of large parts that cancel.", "At Y1, Y2, Y3, Ge1, Ge2 and Ge3, a coarser mesh of k-points may change the gradient by up to a quarter, or by 0.04 × 10²¹ V/m² where it is small.", "Where the asymmetry is near 1, Vzz's sign and axis say little."]}, "run_times": {"this_property": ["r²SCAN single point with electric field gradients (12 atoms, 756 k-points): 50 s on 16 vCPUs (Intel Xeon).", "r²SCAN single point with electric field gradients on a coarser k-mesh as a check (12 atoms, 375 k-points): 55 s on 4 vCPUs (Intel Xeon).", "r²SCAN single point (12 atoms, 375 k-points): 43 s on 16 vCPUs (Intel Xeon).", "Together these used 28 vCPU-minutes."]}}